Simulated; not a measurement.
{"formula": "CaCuP", "space_group": "P6_3/mmc", "property": "point defect", "of": {"defect": "C on P's site"}, "method": {"name": "r²SCAN supercell at one k-point, searched from several starting structures in PBEsol, corrected for its size, and set against HSE06's band edges", "program": "VASP 6.6.1, with our DFT code for the band edges and the permittivity, and pydefect 0.10.1 for the correction", "known_error": "Twenty-four acceptors' levels were 0.26 eV from measured ones on average, and mostly too deep; formation energies were 0.5 eV off for Schottky and Frenkel pairs, nearly all in halides, and a like calculation of neutral oxygen vacancies was 0.8 eV off; those tests had no host whose gap r²SCAN closes."}, "notes": ["Charges from +1 to −1 were calculated, in a supercell of 48 atoms whose images lie 10.5 Å apart. There, at one mean-value k-point, away from Γ, VASP relaxed six defect structures with PBEsol, and then, with r²SCAN, the best at each charge that the defect held. A relaxation stops, often at its first step in the second functional, once it is predicted to gain under 4 meV more in the first or 8 meV in the second, and that gain is counted. One that runs out of steps may have up to 50 meV left. The size correction (after Kumagai and Oba) uses a static permittivity of 16.1 to 19.3 by axis, from our DFT code's perturbation theory with r²SCAN. That functional gives this crystal next to no gap, so the permittivity is a rough one, from a coarse k-mesh that avoids the points of high symmetry, and with the response to a field in HSE06."], "caution": "Some of these results are doubtful; see the notes after them.", "values": {"host_band_gap_eV": 0.41, "stable_charges": [0, -1], "further_charges_may_be_stable": true, "transition_levels": [{"charges": "0/-1", "above_valence_band_eV": null, "below_conduction_band_eV": null}], "formation_energy_with_fermi_level_at_valence_band_top_eV": {"0": null, "-1": 1.85}, "formation_energy_with_fermi_level_in_mid_gap_eV": 1.65, "growth_for_these_energies": {"favours_the_defect": "most", "chemical_potentials_from_elements_at_0_K_eV": {"C": -0.07, "P": -2.3}, "in_equilibrium_with": ["solid CaCu₅ from the Materials Project", "solid Ca₃P₂ from OQMD", "solid Ca₂C₆P from our own calculations"]}}, "structure": {"cell": {"a": 4.01, "c": 7.895}, "sites": [["Ca", "2a", 0, 0, 0], ["Cu", "2c", "1/3", "2/3", 0.25], ["P", "2d", "1/3", "2/3", 0.75]], "relaxed_in": "r²SCAN", "starting_structure": "a calculated one from the Materials Project"}, "ground_state": {"method": "r²SCAN", "program": "our DFT code", "energy_above_hull_meV_per_atom": 0, "magnetic_order": "none"}, "notes_on_the_results": {"notes": ["Aligned by the mean electrostatic potential, HSE06's valence-band top lies 0.32 eV below r²SCAN's, and its conduction-band bottom 0.12 eV above r²SCAN's, whose bands overlap by 0.03 eV with the supercell's settings. Since its bands meet or nearly do, r²SCAN's edges needn't be the same states as HSE06's, so whatever rests on them is rough. Unless it is said below, a deep level stays put while those edges move, so its depth changes by that edge's shift.", "The level (0/−1) isn't settled: at a charge of 0, not every starting structure settled in the search for a distortion that traps its hole. It isn't known whether the defect can turn positive.", "At a charge of −1, it has 3 Cu at 2.04 Å and 6 Ca at 2.95 to 2.99 Å, where P had 3 Cu at 2.32 Å and 6 Ca at 3.04 Å.", "These further numbers aren't settled. With a calculated band mass of 0.23 free-electron masses, a hydrogen-like model would bind the hole at a charge of 0 by roughly 0.011 eV.", "These numbers aren't settled, and are only for information. With the Fermi level at the valence-band top, the formation energy came out at 1.84 eV or less at a charge of 0. A bound isn't a run's energy, but that of the next charge with a weakly bound carrier added.", "With so narrow a gap in r²SCAN the bands are far from parabolic, so the band mass is rough, and so is a shallow level's depth. Only the nearest neighbours are listed, so longer bonds may be left out.", "The remaining notes are on the crystal's structure and ground state.", "The ground state's bands, in r²SCAN, touch or overlap only slightly, and that functional can close a real gap."]}, "run_times": {"this_property": ["Our DFT code, r²SCAN single point (6 atoms, 108 k-points): 5 s on 4 vCPUs (AMD EPYC).", "Our DFT code, HSE06 single point with band energies (6 atoms, 196 k-points, bands at 2 k-points): 32 s on 16 vCPUs (AMD EPYC).", "Our DFT code, r²SCAN single point with band energies (6 atoms, 196 k-points, bands at 4 k-points): 7 s on 4 vCPUs (AMD EPYC).", "Our DFT code, r²SCAN DFPT permittivity and Born charges with their ground state (6 atoms, 108 k-points): 2.4 min on 4 vCPUs (AMD EPYC).", "Our DFT code, HSE06 DFPT permittivity and Born charges with their ground state (6 atoms, 108 k-points): 12 min on 16 vCPUs (AMD EPYC).", "Our DFT code, r²SCAN DFPT Γ-point phonons with their ground state (6 atoms, 108 k-points): 7.9 min on 4 vCPUs (AMD EPYC).", "pydefect, finite-size charge corrections, 5 runs: 2 s each on 4 vCPUs, summing to 10 s.", "Its runs, timed or not, include those on the perfect crystal, and any on an element, but not those behind its hull of competing phases."]}}